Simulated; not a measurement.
{"formula": "Ti3PdAl2", "space_group": "Cmmm", "property": "altermagnetism and spin splitting", "method": {"name": "r²SCAN", "program": "dft", "known_error": "Its classing of a given order agreed with a second analysis for all 137 antiferromagnets in our tests, so it is as sure as the calculated order and structure."}, "notes": ["In the calculated order, spins are parallel out to 4.01 Å, and opposed in all of the Ti1–Ti1 pairs at 4.19 Å and in all of the Ti2–Ti2 pairs at 4.19 Å. An element's sites are numbered as they come in the structure. The real crystal's pattern can be another.", "The remaining notes are on the crystal's structure and ground state.", "r²SCAN can give a metal moments that are too large, or that the real one lacks, and can choose the wrong order."], "values": {"is_altermagnet": false, "largest_spin_moment_within_a_sphere_μB": 0.74}, "structure": {"cell": {"a": 3.843, "b": 11.884, "c": 4.189}, "sites": [["Ti", "2a", 0, 0, 0], ["Ti", "4i", 0, 0.3315, 0], ["Pd", "2c", 0.5, 0, 0.5], ["Al", "4j", 0, 0.1593, 0.5]], "relaxed_in": "r²SCAN", "starting_structure": "a calculated one from the Alexandria database"}, "ground_state": {"method": "r²SCAN", "program": "dft", "energy_above_hull_meV_per_atom": 1, "magnetic_order": "antiferromagnetic"}, "notes_on_the_results": {"notes": ["It isn't an altermagnet, since a translation takes one spin's atoms to the other's, which makes the two spins' bands the same at every k-point. None of the orders that were searched is one."]}}